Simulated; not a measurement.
{"formula": "BaScBi2", "space_group": "C2/m", "property": "Bader charges", "method": {"name": "r²SCAN+rVV10, with Bader's analysis of the density", "program": "our DFT code", "known_error": "In our tests on over 100 crystals, our DFT code's and VASP's mean charges of an element differed by 0.01 e in the median, and by about 0.3 e at most, in perchlorates, where our DFT code's match a calculation with all the electrons."}, "notes": ["Sites are numbered by element in the order of the structure's list, and are given only where an element's atoms differ by 0.05 e or more.", "A Bader charge is not an oxidation state: in a salt it's usually smaller, and in an alloy it also counts how the atoms share the space.", "Our own script averages the atoms' charges, and gives any maximum of the density on a bond between two like atoms of a non-metal or metalloid to those atoms.", "Electrons between the atoms, as in an electride, count as an atom's unless the density has a maximum there.", "The values leave out spin–orbit coupling."], "values": {"mean_charges_e": {"Ba": 1.27, "Sc": 1.5, "Bi": -1.38}, "charges_of_unlike_sites_e": {"Bi1": -1.6, "Bi2": -1.17}, "mean_basin_volumes_Å3": {"Ba": 29.6, "Sc": 14.4, "Bi": 49.4}}, "structure": {"cell": {"a": 16.99, "b": 5.126, "c": 6.736, "beta": 103.26}, "sites": [["Ba", "4i", 0.1253, 0, 0.0885], ["Sc", "4i", 0.3481, 0, 0.4399], ["Bi", "4i", 0.2272, 0, 0.7029], ["Bi", "4i", 0.4959, 0, 0.2484]], "relaxed_in": "r²SCAN+rVV10", "starting_structure": "a calculated one from the Alexandria database"}, "ground_state": {"method": "r²SCAN+rVV10", "program": "our DFT code", "energy_above_hull_meV_per_atom": 91, "magnetic_order": "none"}, "run_times": {"this_property": ["Our DFT code, r²SCAN+rVV10 single point with Bader charges (8 atoms, 360 k-points): 17 s on 16 vCPUs (AMD EPYC)."]}}